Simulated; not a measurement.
{"formula": "Au2NbGa", "space_group": "P4/mmm", "property": "electric field gradients and quadrupole couplings", "method": {"name": "r²SCAN", "program": "dft", "known_error": "These runs use's own PAW data, which differ from the ground state's."}, "notes": ["The gradients are for atoms at rest. Vzz is the tensor's principal value of largest size. A coupling is the size of eQVzz/h, for the isotope's tabulated quadrupole moment Q (Stone, IAEA, INDC(NDS)-0833, 2021).", "Spin–orbit coupling is left out, which can move the gradients at and beside Au. In our tests it moved some heavy elements' by next to nothing, and Bi's in Bi₂Se₃ by over half."], "caution": "Some of these results are doubtful; see the notes after them.", "structure": {"cell": {"a": 2.98, "c": 7.699}, "sites": [["Au", "2g", 0, 0, 0.2566], ["Nb", "1c", 0.5, 0.5, 0], ["Ga", "1d", 0.5, 0.5, 0.5]], "relaxed_in": "r²SCAN", "starting_structure": "a calculated one from the Alexandria database"}, "values": {"sites": {"Au": {"Vzz_1e21_V_per_m2": -3.04, "asymmetry": 0.0, "Vzz_axis": "along c", "isotope": "197Au", "quadrupole_coupling_size_MHz": 40.2, "highest_NQR_line_MHz": 20.1}, "Nb": {"Vzz_1e21_V_per_m2": 6.38, "asymmetry": 0.0, "isotope": "93Nb", "quadrupole_coupling_size_MHz": 49.3, "highest_NQR_line_MHz": 8.22}, "Ga": {"Vzz_1e21_V_per_m2": -2.26, "asymmetry": 0.0, "isotope": "69Ga", "quadrupole_coupling_size_MHz": 9.33, "highest_NQR_line_MHz": 4.67}}}, "ground_state": {"method": "r²SCAN", "program": "dft", "energy_above_hull_meV_per_atom": 120, "magnetic_order": "none"}, "notes_on_the_results": {"notes": ["By Löwdin's projections in the DFT code, Au's d orbitals hold 9.57 electrons, and dxy + dx²−y² − (dxz + dyz)/2 − dz² is +0.04, with z along the axis of Vzz. These counts move charge from anions to cations, so they compare only between sites with like neighbours, and to about 0.03 electron. A positive imbalance makes Vzz more positive, but uneven p orbitals, which aren't counted, often outweigh it.", "The gradient at Au is less sure than the known error says. Those of linear gold(I) were 11 to 38% too small, and those of square-planar gold(III) up to 1.9 mm/s off, most of all where the measured one is near zero.", "At Nb and Ga, a coarser mesh of k-points may change the gradient by up to a quarter, or by 0.04 × 10²¹ V/m² where it is small."]}, "run_times": {"this_property": ["r²SCAN single point with electric field gradients (4 atoms, 14,580 k-points): 2.4 min on 4 vCPUs (Intel Xeon).", "r²SCAN single point with electric field gradients on a coarser k-mesh as a check (4 atoms, 5,600 k-points): 50 s on 4 vCPUs (Intel Xeon).", "r²SCAN single point (4 atoms, 2,904 k-points): 53 s on 4 vCPUs (Intel Xeon).", "Together these used 17 vCPU-minutes."]}}